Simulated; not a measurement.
{"formula": "ScRuPdAl", "space_group": "F-43m", "property": "relaxed structure and formation energy", "method": {"name": "r²SCAN", "program": "dft", "known_error": "On alloys and other crystals with few anions or none in our tests, it missed measured formation enthalpies by 0.05 eV per atom and volumes by 1.5% on average. Its competing phases and elements may have used one too. Put on one zero, their energies agreed within 0.13 meV per atom in nine of ten, but about one magnetic run in fifty ended in another state."}, "notes": ["A learned potential took the relaxation's first steps, and DFT finished it. No distortion of lower symmetry was looked for, except any that an order of spins or orbitals brings, so the crystal may be unstable against one.", "The hull is built from a list of measured and predicted phases of these elements, in the same method. Most of those were relaxed by a learned potential and then loosely by DFT, which in a few left the potential's cell as it was.", "In our tests the cohesive energies of 22 transition metals missed by 0.4 eV per atom on average, and a compound carries its elements' errors in proportion.", "The states at the Fermi level are averaged over about 0.1 eV."], "values": {"formation_energy_eV_per_atom": -0.855, "energy_above_hull_meV_per_atom": 48, "cohesive_energy_eV_per_atom": 5.36, "band_gap_eV": 0.0, "states_at_fermi_level_per_eV_per_atom": 0.18, "unenhanced_sommerfeld_coefficient_mJ_per_K2_per_mol_of_atoms": 0.42, "density_g_per_cm3": 7.67, "volume_Å3_per_atom": 15.12, "magnetic_order": "none", "dimensions_of_bonding": 3, "is_polar": false, "nearest_neighbours_Å": {"Ru–Al": 2.7, "Sc–Pd": 2.7, "Sc–Ru": 2.7}, "neighbours": {"Sc": "4 Pd at 2.70 Å, 4 Ru at 2.70 Å and 6 Al at 3.12 Å", "Ru": "4 Sc at 2.70 Å, 4 Al at 2.70 Å and 6 Pd at 3.12 Å", "Pd": "4 Sc at 2.70 Å, 4 Al at 2.70 Å and 6 Ru at 3.12 Å", "Al": "4 Ru at 2.70 Å, 4 Pd at 2.70 Å and 6 Sc at 3.12 Å"}, "lowest_mixture_of_other_formulas": [{"formula": "Ru2PdAl3", "space_group": "Cmmm", "share_of_atoms": 0.429, "formation_energy_eV_per_atom": -0.881, "structure_is_by_analogy": true}, {"formula": "Sc2RuPd", "space_group": "P4/mmm", "share_of_atoms": 0.429, "formation_energy_eV_per_atom": -0.845, "structure_is_from": "OQMD"}, {"formula": "ScPd2Al", "space_group": "Fm-3m", "share_of_atoms": 0.143, "formation_energy_eV_per_atom": -0.965, "structure_is_from": "the Materials Project"}], "energy_above_that_mixture_meV_per_atom": 22}, "structure": {"cell": {"a": 6.231}, "sites": [["Sc", "4a", 0, 0, 0], ["Ru", "4c", 0.25, 0.25, 0.25], ["Pd", "4d", 0.75, 0.75, 0.75], ["Al", "4b", 0.5, 0.5, 0.5]], "relaxed_in": "r²SCAN", "before_relaxation": {"source": "a calculated one from the Alexandria database", "space_group": "F-43m", "cell": {"a": 6.274}, "sites": [["Sc", "4a", 0, 0, 0], ["Ru", "4c", 0.25, 0.25, 0.25], ["Pd", "4d", 0.75, 0.75, 0.75], ["Al", "4b", 0.5, 0.5, 0.5]]}}, "notes_on_the_results": {"notes": ["The formation energy is relative to hcp Sc (ferromagnetic in r²SCAN, unlike the real metal; the moments lower it by about 40 meV per atom), hcp Ru, fcc Pd (ferromagnetic in r²SCAN, unlike the real metal; the moments lower it by about 10 meV per atom) and fcc Al.", "The crystal lies 48 meV per atom above another structure of this formula, one from our own calculations in space group P4/nmm. That structure has a formation energy of −0.903 eV per atom and 15.3 Å³ per atom, and is listed with 8 atoms in its primitive cell. On its own mesh of k-points, that structure's gap is zero in r²SCAN.", "No lower state came from starting with parallel spins.", "Its electrons could fill whole bands, but these overlap the next by at least 0.84 eV."]}, "run_times": {"relaxation_and_ground_state": ["The learned potential PET-MAD, first guess at the structure, which DFT may not use (4 atoms): 11 s on 4 vCPUs (Intel Xeon).", "r²SCAN single point, 4 runs (4 atoms): from 5 s (5×5×5 k-mesh, spin-polarised) to 6 s (8×8×8 k-mesh, spin-polarised, light settings) on 4 vCPUs (AMD EPYC), summing to 21 s.", "r²SCAN relaxation, 2 runs (4 atoms, 4 steps): 10 s (9×9×9 k-mesh) and 15 s (15×15×15 k-mesh) on 4 vCPUs (AMD EPYC).", "r²SCAN single point with band energies (4 atoms, 9×9×9 k-mesh, bands at 132 k-points): 9 s on 4 vCPUs (AMD EPYC).", "Together these used 4.4 vCPU-minutes."]}}